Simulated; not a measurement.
{"formula": "Mg2PtIrO8", "space_group": "Cmmm", "property": "Bader charges", "method": {"name": "r²SCAN, with Bader's analysis of the density", "program": "our DFT code", "known_error": "In our tests on over 100 crystals, our DFT code's and VASP's mean charges of an element differed by 0.01 e in the median, and by about 0.3 e at most, in perchlorates, where our DFT code's match a calculation with all the electrons."}, "notes": ["Sites are numbered by element in the order of the structure's list, and are given only where an element's atoms differ by 0.05 e or more.", "A Bader charge is not an oxidation state: in a salt it's usually smaller, and in an alloy it also counts how the atoms share the space.", "Our own script averages the atoms' charges, and gives any maximum of the density on a bond between two like atoms of a non-metal or metalloid to those atoms.", "Electrons between the atoms, as in an electride, count as an atom's unless the density has a maximum there.", "The values leave out spin–orbit coupling.", "The remaining notes are on the crystal's structure and ground state.", "Without a U, r²SCAN can turn an insulating oxide or halide with moments into a metal.", "r²SCAN can give a metal moments that are too large, or that the real one lacks, and can choose the wrong order."], "caution": "The crystal's structure or ground state is in some doubt; see the notes after the results.", "values": {"mean_charges_e": {"Mg": 1.77, "Pt": 1.92, "Ir": 2.36, "O": -0.98}, "charges_of_unlike_sites_e": {"O1": -1.03, "O2": -1.01, "O3": -0.93}, "mean_basin_volumes_Å3": {"Mg": 4.6, "Pt": 11.8, "Ir": 10.6, "O": 12.4}}, "structure": {"cell": {"a": 6.42, "b": 6.58, "c": 6.187}, "sites": [["Mg", "4k", 0, 0, 0.2472], ["Pt", "2b", 0.5, 0, 0], ["Ir", "2c", 0.5, 0, 0.5], ["O", "4g", 0.2047, 0, 0], ["O", "4h", 0.2154, 0, 0.5], ["O", "8n", 0, 0.3136, 0.2547]], "relaxed_in": "r²SCAN", "starting_structure": "a calculated one from the Alexandria database"}, "ground_state": {"method": "r²SCAN", "program": "our DFT code", "energy_above_hull_meV_per_atom": 93, "magnetic_order": "antiferromagnetic", "kind_of_order_is_decided_in_this_method": false}, "notes_on_the_results": {"notes": ["The remaining notes are on the crystal's structure and ground state.", "The magnetic order is undecided, since the lowest states are too close to rank with confidence."]}, "run_times": {"this_property": ["Our DFT code, r²SCAN single point with Bader charges (24 atoms, 320 k-points, spin-polarised): 64 s on 16 vCPUs (AMD EPYC)."]}}